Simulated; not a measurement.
{"step": "cyclo[CH(SiCl3)CHCHCHCH]* → cyclo[CH(SiCl2)CHCHCHCH]* + Cl*", "face": "NiSi(111)", "about": "Part of a network of reactions for the thermal atomic layer deposition of NiSi on itself. The slab was cut from the crystal at rev-vdW-DF2's lattice (a = 5.156, b = 3.364, c = 5.600 Å), and is 8.2 Å thick, with its lowest 57% of atoms held and Ni and Si outermost. In rev-vdW-DF2 it had the lowest surface energy, by only 1 to 3%, of 39 endings of 9 low-index faces that aren't polar, each in its smallest cell, at chemical potentials midway between those of the film's equilibria with its two neighbouring solids. In rev-vdW-DF2's tests of this slab with Cl, CO and an adatom, a finer k-mesh than the energies' moved an energy of adsorption by up to 0.01 eV (0.8%), a wider cell (where the site was the same) by 0.009 eV (0.7%), and more held layers by 0.03 eV (2.3%), where the percentages are of those energies' mean size.", "method": "Plane-wave PAW DFT in our DFT code. rev-vdW-DF2 made the structures and vibrations, from starts that learned potentials proposed, and r²SCAN+rVV10, optB88-vdW and RPBE are single points on those structures. optB88-vdW is close kin to rev-vdW-DF2, so their agreement shows little, and RPBE has no dispersion, so it binds large fragments too weakly. A star marks what is adsorbed. Each fragment is alone in its cell on a clean face, where a film that grows is crowded and rough. Energies are electronic, with no zero-point energy unless they say so. The slab is Ni42Si48, with its lowest 51 atoms held, in a cell of 1.16 nm² by 27.5 Å, with a dipole correction. Its k-mesh is 2×2 shifted for structures and 3×3 shifted for energies, which are extrapolated from a Gaussian smearing of 0.2 eV. Each energy had a search for lower electronic states. rev-vdW-DF2's also tested for a magnet, and the other methods have spin only where it found one. Wavenumbers are with the slab held still, so by the reduced mass the stretch of a bond to one of its atoms is too low, by up to about half where that atom is much the lighter. Reactants and products are each at their lowest found, and apart, from runs that aren't among those timed here. For a metal complex that any cycle doses, a whole silane, H2, O2, O3 and N2O, that is only among the forms in which it lands from the gas. Free molecules and solids were relaxed in rev-vdW-DF2 too, in cells and meshes of their own, and each method has one cutoff for them and the slab. Atoms count as bonded within 1.22 times the sum of their covalent radii plus 0.1 Å, and hollows of different stacking aren't told apart.", "search": "The learned potential PET-MAD began 18 scans and 40 guesses with the bonds half made, and refined the lowest, which it also tried at 24 other places. Another learned potential climbed from 32 copies of the lowest tops. DFT tried 1 of the lowest paths, and a lower one may exist. Moves between sites and conformers are taken to be faster than the step. One calculator jumped between all these structures, which is the likely cause of any warning on its trajectory's energy.", "known_errors": ["Against 15 barriers of small molecules on Ru, Rh, Ir and NiAl, derived from measurements (three are those of functionals that match molecular beams, one of them RPBE), the mean absolute error was 0.41 eV (46% of the mean size) in rev-vdW-DF2, 0.50 (55%) in r²SCAN+rVV10, 0.35 (39%) in optB88-vdW and 0.16 (18%) in RPBE. On average rev-vdW-DF2 put the 7 from the gas 0.56 eV (77%) too low, the 5 splittings on the surface 0.29 eV (31%) too low and the 3 recombinations 0.28 eV (22%) too high. In rev-vdW-DF2, 29 differences between them of over 0.2 eV (0.87 on average) were 58% off, and 86% had the right sign. So rev-vdW-DF2 missed our pass mark (0.2 eV and 25%, with differences under 50% off and 85% right in sign). RPBE met it. Trends between faces are barely tested. No measured case had a halogen, a precursor or a large ligand, or was on Mo or a silicide.", "A random 162 steps were searched again on PET-MAD alone, about three times as hard and from another seed. In rev-vdW-DF2 its top was over 0.1 eV lower (about 14% of a typical barrier) in 24, and that much higher in 11. Only 10 of the lower ones were converged saddles that lead to the products, and those were at most 0.5 eV lower.", "As a test of the program alone, VASP made r²SCAN+rVV10 single points on the same structures for 1099 steps of smaller fragments without spin. Its barriers differed from our DFT code's by a mean 0.004 eV (0.6% of their mean size), and by at most 0.03."], "outcome": "The top is a saddle that was converged on DFT's forces, with a negative curvature along its mode. DFT relaxations from its two sides gave the structures before and after it. Those could stop at 0.05 eV/Å, so either may be a shelf and no true minimum.", "top_above_the_reactants_eV": {"rev-vdW-DF2": 1.09, "r²SCAN+rVV10": 1.29, "optB88-vdW": 1.11, "RPBE": 1.3, "range": "0.21 eV, 18% of their mean size (0.20 eV without RPBE)"}, "top_above_the_free_molecule_eV": {"rev-vdW-DF2": -0.85, "r²SCAN+rVV10": -0.98, "optB88-vdW": -0.79, "RPBE": 0.74, "range": "1.72 eV, 205% of their mean size (0.19 eV without RPBE)", "signs": "differ, but only by RPBE's"}, "reaction_energy_eV": {"rev-vdW-DF2": -1.17, "r²SCAN+rVV10": -1.24, "optB88-vdW": -1.05, "RPBE": -0.65, "range": "0.59 eV, 57% of their mean size (0.19 eV without RPBE)", "signs": "agree"}, "rates": {"about": "By transition-state theory, at kT/h over the highest in free energy of the top and the two sides, with no tunnelling, diffusion or count of equivalent paths. Where two fragments meet, a constant is per site, and is to be multiplied by both coverages. The adsorbate's atoms vibrate harmonically on a rigid slab, with imaginary modes and those under 50 cm⁻¹ raised to that, which understates the entropy of what is loosely bound.", "°C": [200, 300, 400], "forward": {"rev-vdW-DF2_zero_point_change_to_the_top_eV": -0.04, "rev-vdW-DF2_prefactor_over_the_top_at_300_°C_per_s": "8.1e+12", "log10_rate_constant_per_s": {"rev-vdW-DF2": [1.7, 3.7, 5.1], "r²SCAN+rVV10": [-0.4, 1.9, 3.6], "optB88-vdW": [1.5, 3.5, 4.9], "RPBE": [-0.5, 1.9, 3.5], "range": [2.2, 1.8, 1.6], "range_without_RPBE": [2.1, 1.8, 1.5]}}, "backward": {"rev-vdW-DF2_zero_point_change_to_the_top_eV": -0.01, "rev-vdW-DF2_prefactor_over_the_top_at_300_°C_per_s": "1.1e+13", "log10_rate_constant_per_s": {"rev-vdW-DF2": [-10.9, -6.7, -3.8], "r²SCAN+rVV10": [-13.8, -9.1, -5.8], "optB88-vdW": [-9.9, -5.9, -3.1], "RPBE": [-7.6, -4.0, -1.5], "range": [6.2, 5.1, 4.3], "range_without_RPBE": [3.9, 3.2, 2.7]}}, "from_the_gas": {"about": "Of an ideal gas that is trapped at every collision, and then either leaves or takes this step, on 15 sites a nm².", "collisions_per_site_and_s_at_10_Pa": [5700.0, 5200.0, 4800.0], "log10_chance_per_collision": {"rev-vdW-DF2": [0.0, -0.1, -0.5], "r²SCAN+rVV10": [0.0, 0.0, -0.1], "optB88-vdW": [0.0, -0.2, -0.9], "RPBE": [-14.8, -13.3, -12.3], "range": [14.8, 13.3, 12.2], "range_without_RPBE": [0.0, 0.2, 0.8]}}}, "in_rev-vdW-DF2": {"apart": {"cyclo[CH(SiCl3)CHCHCHCH]*": "C to 1 Si (×3); C to 1 Ni", "Cl*": "Cl to 1 Si", "cyclo[CH(SiCl2)CHCHCHCH]*": "Si to 1 Ni and 1 Si; Cl to 1 Si; C to 1 Ni; C to 1 Si (×3)"}, "along_the_path": {"before": {"eV_against_the_top_on_the_structures_mesh": -1.04, "parting_Si2–Cl3_Å": 2.06, "bonded": "C to 1 Ni; C to 1 Si (×3)"}, "top": {"eV_against_the_top_on_the_structures_mesh": 0.0, "parting_Si2–Cl3_Å": 2.73, "bonded": "Cl to 1 Si; C to 1 Ni; C to 1 Si (×3)"}, "after": {"eV_against_the_top_on_the_structures_mesh": -0.57, "parting_Si2–Cl3_Å": 4.53, "bonded": "Cl to 1 Si; C to 1 Si (×3)"}}, "at_the_top": {"bonds_to_the_slab_Å": {"Cl3–Si(s)": [2.28], "C7–Ni(s)": [2.17], "C9–Si(s)": [1.92], "C11–Si(s)": [1.98], "C13–Si(s)": [1.91]}, "own_bonds_Å": {"Cl1–Si2": 2.06, "Si2–Cl4": 2.07, "Si2–C5": 1.9, "C5–C7": 1.5, "C7–C9": 1.53, "C9–C11": 1.55, "C5–C13": 1.54, "C11–C13": 1.54}, "bader_charge_e": -2.27, "bader_charges_e": {"Cl1": -0.71, "Si2": 2.24, "Cl3": -0.66, "Cl4": -0.71, "C5": -0.64, "C7": -0.15, "C9": -0.59, "C11": -0.56, "C13": -0.61}, "work_function_eV": {"clean": 4.92, "with_it": 4.6}, "d_band_centre_of_the_bonded_atoms_when_clean_eV": -2.02, "largest_move_of_a_slab_atom_Å": 0.41, "wavenumbers_cm-1": "114i 22 43 59 85 94 115 138 196 203 229 250 280 384 445 476 545 587 636 674 695 735 804 842 878 898 971 982 1008 1029 1079 1138 1146 1201 1213 1230 1259 2802 2938 2958 2982 3040", "structure_Å": "Cl1 0.00 0.00 4.82; Si2 -1.55 0.83 3.75; Cl3 -2.36 -1.30 2.26; Cl4 -2.81 1.84 5.05; C5 -1.05 1.63 2.11; H6 -0.60 0.70 1.69; C7 -0.16 2.82 1.85; H8 0.78 2.92 2.40; C9 -1.03 4.08 1.72; H10 -0.96 4.81 2.54; C11 -2.49 3.56 1.52; H12 -3.13 3.85 2.37; C13 -2.35 2.03 1.38; H14 -3.25 1.48 1.67; Si(s) -1.93 -1.62 0.04; Ni(s) 0.41 2.41 -0.19; Si(s) -0.35 4.66 0.02; Si(s) -3.41 4.10 -0.15; Si(s) -1.76 1.65 -0.41"}}, "notes": ["cyclo[CH(SiCl3)CHCHCHCH]* is taken as it lands from the gas, with no full bond from its Si to the slab. A form with one may be much lower, and may be the one in which it lands on another face."], "run_times": ["a search for a fragment's poses with the learned potential PET-MAD (104 atoms): 1,331 s on 16 vCPUs (AMD EPYC).", "a search for a step's saddles with the learned potential PET-MAD (104 atoms): 1,027 s on 16 vCPUs (AMD EPYC).", "rev-vdW-DF2 search for a saddle and its ends in our DFT code, with the learned potential PET-MAD choosing the steps (104 atoms): 745 s on 16 vCPUs (AMD EPYC).", "rev-vdW-DF2 relaxation of a slab in our DFT code (90 atoms): 40 s on 16 vCPUs (AMD EPYC).", "rev-vdW-DF2 single point on a slab in our DFT code, with a search for lower electronic states, 3 runs (90 to 104 atoms): 25 to 399 s each on 16 vCPUs (AMD EPYC).", "r²SCAN+rVV10 single point on a slab in our DFT code, with a search for lower electronic states, 2 runs (90 to 104 atoms): 171 to 277 s each on 16 vCPUs (AMD EPYC).", "optB88-vdW single point on a slab in our DFT code, with a search for lower electronic states, 2 runs (90 to 104 atoms): 38 to 77 s each on 16 vCPUs (AMD EPYC).", "RPBE single point on a slab in our DFT code, with a search for lower electronic states, 2 runs (90 to 104 atoms): 40 to 63 s each on 16 vCPUs (AMD EPYC).", "searches for saddles and their ends with a learned potential, and not DFT (104 atoms): 7 s on one shared H100.", "rev-vdW-DF2 force constants of an adsorbate by finite differences in our DFT code, 3 runs (104 atoms): 521 to 712 s each on 16 vCPUs (AMD EPYC)."]}